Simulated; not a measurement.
{"formula": "CrSnAsO6", "space_group": "P4_2nm", "property": "band gap", "method": {"name": "HSE06, without phonons or spin–orbit coupling, but for the values that name the coupling", "program": "dft", "known_error": "In our tests on 44 magnetic insulators of 3d metals, HSE06 missed the measured gap, mostly an edge of absorption, by 0.7 eV on average, and was usually too wide."}, "notes": ["Whether the gap is direct is judged in the zone of the magnetic cell, which is twice as large as the crystal's primitive cell and folds its bands.", "Excitations within a partly filled d shell can absorb light far below this gap.", "That is with the moments along c, and is only an estimate, since a magnet's band edges may be other states in the two methods.", "The remaining notes are on the crystal's structure and ground state.", "r²SCAN+U can choose the wrong magnetic order, or give one to a crystal that really has none."], "values": {"band_gap_eV": 3.59, "gap_type": "indirect", "least_direct_gap_eV": 3.76, "band_gap_with_spin_orbit_eV": 3.59, "sizes_of_the_largest_moments_within_atomic_spheres_μB": {"Cr": 2.45}}, "structure": {"cell": {"a": 4.548, "c": 8.997}, "sites": [["Cr", "2a", 0, 0, 0], ["Sn", "2a", 0, 0, 0.3315], ["As", "2a", 0, 0, 0.6657], ["O", "4c", 0.1824, 0.1824, 0.8229], ["O", "4c", 0.1912, 0.1912, 0.5134], ["O", "4c", 0.2111, 0.2111, 0.1623]], "relaxed_in": "r²SCAN+U (U = 1 eV on Cr)", "starting_structure": "a calculated one from the Alexandria database"}, "ground_state": {"method": "r²SCAN+U", "program": "dft", "energy_above_hull_meV_per_atom": 28, "band_gap_eV": 2.26, "band_gap_with_spin_orbit_eV": 2.26, "magnetic_order": "antiferromagnetic"}, "notes_on_the_results": {"notes": ["Spin–orbit coupling doesn't change the gap in r²SCAN+U on this structure, and so is taken not to change HSE06's."]}, "run_times": {"this_property": ["HSE06 single point with band energies (36 atoms, 45 k-points, bands at 9 k-points, spin-polarised): 3.2 min on 32 vCPUs (AMD EPYC)."]}}